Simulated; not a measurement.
{"formula": "PdPt6Cu", "space_group": "Fm-3m", "property": "plasma frequency and Fermi velocity", "method": {"name": "r²SCAN", "program": "The DFT code and BoltzTraP2 26.3.1", "known_error": "In our tests on 28 metals, its plasma frequencies missed the measured ones by 13% in the median and were mostly too high, most of all in the magnets Fe and FeSn, at 1.7 and 2.6 times the measured."}, "notes": ["BoltzTraP2 interpolated the bands from 969 irreducible k-points. The sums over the Fermi surface are at 300 K, without spin–orbit coupling. The plasma frequency is Drude's, unscreened. All electrons are taken to have one mean free path λ, which isn't calculated. Correlations that make electrons heavier are left out."], "values": {"plasma_frequency_eV": 6.7, "rms_fermi_velocity_1e5_m_per_s": 4.49, "resistivity_times_mean_free_path_1e-16_ohm_m2": 5.78}, "structure": {"cell": {"a": 7.793}, "sites": [["Pd", "4a", 0, 0, 0], ["Pt", "24d", 0, 0.25, 0.25], ["Cu", "4b", 0.5, 0.5, 0.5]], "relaxed_in": "r²SCAN", "starting_structure": "a calculated one from the Open Quantum Materials Database"}, "ground_state": {"method": "r²SCAN", "program": "dft", "energy_above_hull_meV_per_atom": 3, "magnetic_order": "none"}, "notes_on_the_results": {"notes": ["On their own k-mesh, these sums have 1.26 states per eV and atom at the Fermi level."]}, "run_times": {"this_property": ["r²SCAN single point with band energies, 3 runs (8 atoms, 7×7×7 k-mesh): from 10 s (bands at 35 k-points) to 20 s (bands at 165 k-points) on 4 vCPUs (AMD EPYC), summing to 43 s.", "r²SCAN single point with band energies, 6 runs (8 atoms, 7×7×7 k-mesh): from 9 s (bands at 413 k-points) to 16 s (bands at 969 k-points) on 16 vCPUs (AMD EPYC), summing to 77 s.", "BoltzTraP2, band interpolation and Boltzmann transport, 5 runs (8 atoms, 15 bands): from 20 s (72 irreducible k-points) to 59 s (969 irreducible k-points) on 4 vCPUs (AMD EPYC), summing to 3.0 min.", "Together these used 35 vCPU-minutes."]}}